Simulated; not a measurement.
{"formula": "MgAl2Si6O16", "space_group": "P1", "property": "Seebeck coefficient against doping and temperature", "of": {"carriers": "electrons"}, "method": {"name": "Boltzmann equation at a constant relaxation time, on r²SCAN's bands with spin–orbit coupling", "program": "The DFT code and BoltzTraP2 26.3.1", "known_error": "In our only tests with gaps over 1 eV in r²SCAN, on three oxides and TiCoSb, whose gaps reach 2.2 eV, it fell short of all 14 measured coefficients, typically by a third. Our checks add no k-points between the lines that a note describes, so a value can occasionally be off by several times what they show, above all where many bands cross near an edge, as in a supercell."}, "notes": ["Each mass is that of one parabolic band with as many electrons and the same conductivity or Seebeck coefficient.", "The values without an axis are for grains of all orientations side by side. In so low a symmetry the axes are the conductivity's principal ones, which are found anew at each doping and temperature.", "While one sign of carrier conducts, the coefficient depends on how the relaxation time changes with energy, and not on its length. The second set of values has scattering in proportion to the density of states, which in doped crystals missed measurements by more, nearly always falling short, and sometimes had the wrong sign.", "The highest power factor is sought among the dopings of 10¹⁷ to 10²¹ per cm³ that give the coefficient the carriers' own sign, and leave the Fermi level within 0.5 eV of the gap.", "Doping only moves the Fermi level in the static crystal's bands, which is crude at 10²¹ per cm³. Phonon drag and polarons are left out, and whether the crystal can be so doped or so heated isn't calculated.", "The remaining notes are on the crystal's structure and ground state.", "The gap in r²SCAN is typically 20 to 30% too narrow, by our tests."], "caution": "Some of these results are doubtful; see the notes after them.", "values": {"net_doping_per_cm3": [1e+18, 1e+19, 1e+20, 1e+21], "seebeck_coefficient_microvolt_per_K": {"300 K": [-412, -221, -72, null], "600 K": [-502, -306, -130, null], "900 K": [-555, -358, -173, null]}, "seebeck_coefficient_with_scattering_by_density_of_states_microvolt_per_K": {"300 K": [-368, -180, -48, null], "600 K": [-456, -261, -94, null], "900 K": [-507, -311, -130, null]}, "seebeck_coefficient_by_axis_microvolt_per_K": {"best conducting": {"300 K": [-412, -221, -73, null], "600 K": [-503, -307, -131, null], "900 K": [-557, -360, -174, null]}, "second": {"300 K": [-412, -221, -72, null], "600 K": [-502, -306, -130, null], "900 K": [-555, -358, -173, null]}, "third": {"300 K": [-412, -221, -72, null], "600 K": [-502, -306, -130, null], "900 K": [-554, -357, -171, null]}}, "conductivity_over_relaxation_time_1e18_per_ohm_m_s": {"300 K": [0.052, 0.52, 5.0, null], "600 K": [0.051, 0.51, 5.0, null], "900 K": [0.05, 0.5, 4.9, null]}, "conductivity_over_relaxation_time_by_axis_1e18_per_ohm_m_s": {"best conducting": {"300 K": [0.054, 0.54, 5.2, null], "600 K": [0.053, 0.53, 5.2, null], "900 K": [0.052, 0.52, 5.1, null]}, "second": {"300 K": [0.052, 0.52, 5.1, null], "600 K": [0.051, 0.51, 5.0, null], "900 K": [0.05, 0.5, 4.9, null]}, "third": {"300 K": [0.051, 0.5, 4.9, null], "600 K": [0.049, 0.49, 4.8, null], "900 K": [0.048, 0.48, 4.7, null]}}, "fermi_level_above_the_conduction_band_bottom_eV": {"300 K": [-0.06, 0.01, 0.14, null], "600 K": [-0.17, -0.05, 0.13, null], "900 K": [-0.31, -0.12, 0.1, null]}, "conductivity_mass_in_electron_masses": {"300 K": [0.54, 0.54, 0.56, null], "600 K": [0.55, 0.55, 0.57, null], "900 K": [0.57, 0.57, 0.58, null]}, "seebeck_mass_in_electron_masses": {"300 K": [0.53, 0.53, 0.54, null], "600 K": [0.54, 0.54, 0.54, null], "900 K": [0.54, 0.54, 0.54, null]}, "highest_power_factor_over_relaxation_time_1e10_W_per_m_K2_s": {"300 K": 3.0, "600 K": 8.4, "900 K": 15}, "doping_at_that_power_factor_per_cm3": {"300 K": 3e+19, "600 K": 1e+20, "900 K": 2e+20}, "seebeck_coefficient_at_that_power_factor_microvolt_per_K": {"300 K": -132, "600 K": -133, "900 K": -136}, "gap_of_these_bands_eV": 5.51}, "structure": {"cell": {"a": 5.103, "b": 8.197, "c": 8.265, "alpha": 88.02, "beta": 89.12, "gamma": 85.61}, "sites": [["Mg", "1a", -0.0093, -0.0064, 0.0057], ["Al", "1a", 0.0727, 0.0368, 0.6625], ["Al", "1a", 0.7637, 0.7348, 0.1913], ["Si", "1a", 0.1948, 0.4015, 0.5255], ["Si", "1a", 0.2683, 0.2539, 0.189], ["Si", "1a", 0.267, 0.8916, 0.3342], ["Si", "1a", 0.5765, 0.8895, 0.831], ["Si", "1a", 0.7009, 0.5427, 0.6767], ["Si", "1a", 0.765, 0.3877, 0.029], ["O", "1a", 0.0564, 0.8386, 0.2008], ["O", "1a", 0.1326, 0.2325, 0.6097], ["O", "1a", 0.1253, 0.9094, 0.5055], ["O", "1a", 0.2293, 0.3823, 0.3297], ["O", "1a", 0.2721, 0.9643, 0.8332], ["O", "1a", 0.343, 0.071, 0.2556], ["O", "1a", 0.4622, 0.464, 0.593], ["O", "1a", 0.4892, 0.3058, 0.0601], ["O", "1a", 0.5293, 0.7732, 0.3385], ["O", "1a", 0.6112, 0.7278, 0.7257], ["O", "1a", 0.6708, 0.8537, 0.0152], ["O", "1a", 0.7875, 0.4357, 0.8398], ["O", "1a", 0.7772, 0.0251, 0.7731], ["O", "1a", 0.8087, 0.5334, 0.1419], ["O", "1a", 0.9533, 0.5393, 0.5555], ["O", "1a", 0.9974, 0.2367, 0.0783]], "relaxed_in": "r²SCAN", "starting_structure": "a calculated one from the Alexandria database"}, "ground_state": {"method": "r²SCAN", "program": "dft", "energy_above_hull_meV_per_atom": 57, "magnetic_order": "none"}, "notes_on_the_results": {"notes": ["The bands have a gap of 5.51 eV, against a gap of 5.51 eV without spin–orbit coupling.", "Within 0.3 eV of their bottom, the conduction bands have minima at Γ (one valley).", "The sums count the calculated bands' states within 1.2 eV of the band edges, with BoltzTraP2's limit on the Fermi function's argument (fd._FD_XMAX) set to 60. For the second set, our script finds the mean squared velocity at each energy in bins of 0.005 meV, on up to eight randomly shifted k-meshes.", "BoltzTraP2 interpolated the bands from 740 k-points that symmetry leaves distinct, and misses further points near the edges by about 1 meV. The crystal's lattice planes lie up to 8.3 Å apart, so each k-point near a band edge was put on a line of 16 across the zone, at right angles to those planes. As a check, the sums were repeated with lines of half as many, and with a Fourier series that is smoother from one line to the next, each time with other random shifts. That changes the given tables of Seebeck coefficients and conductivities by 1% or less, with a coefficient's size taken as at least 86 μV/K and at most 500.", "A null Seebeck coefficient at one doping is where the Fermi level would lie over 0.5 eV beyond the gap, which wasn't calculated."]}, "run_times": {"this_property": ["r²SCAN+SOC single point with band energies, 3 runs (25 atoms, 32 k-points): from 1.9 min (bands at 62 k-points) to 3.6 min (bands at 105 k-points) on 16 vCPUs (Intel Xeon), summing to 7.4 min.", "r²SCAN+SOC single point with band energies, 3 runs (25 atoms, 32 k-points): from 3.4 min to 4.8 min (both of those: bands at 180 k-points) on 16 vCPUs (Intel Xeon), summing to 13 min.", "BoltzTraP2, band interpolation and Boltzmann transport, 3 runs (25 atoms, 26 bands): from 47 s to 50 s (both of those: 740 irreducible k-points) on 4 vCPUs (AMD EPYC), summing to 2.4 min.", "BoltzTraP2, band interpolation and search for valleys (25 atoms, 26 bands, 207 irreducible k-points): 3 s on 4 vCPUs (AMD EPYC).", "Together these used 5.5 vCPU-hours."]}}